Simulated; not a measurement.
{"formula": "ZnInGaSe2S2", "space_group": "C2", "property": "electronic permittivity and Born charges", "method": {"name": "HSE06 perturbation theory, with the ions held, on the structure from r²SCAN", "program": "dft", "known_error": "In our tests of HSE06 on 19 crystals without moments, the electronic permittivity was typically 2% from the measured one, and at worst 35% too low."}, "notes": ["The indices and the reflectance, at normal incidence, hold well below the gap and above the vibrations, and the polarisability is by Clausius and Mossotti's relation. A single permittivity is a mean over directions, and the single index and the reflectance follow from the mean electronic permittivity. The principal indices are listed lowest first, and the birefringence is their spread.", "Tensors have x along a and y in the plane of a and b, and a Born tensor is that of the atom at its site's listed position, with a row for each direction of the field.", "The structure's stability wasn't tested in HSE06.", "The remaining notes are on the crystal's structure and ground state.", "The gap in r²SCAN is typically 20 to 30% too narrow, by our tests."], "caution": "Some of these results are doubtful; see the notes after them.", "values": {"electronic_permittivity": 5.75, "refractive_index": 2.4, "principal_refractive_indices": [2.381, 2.398, 2.415], "birefringence": 0.033, "reflectance_below_the_gap": 0.169, "electronic_polarisability_Å3_per_formula_unit": 25.0, "electronic_permittivity_tensor": [[5.67, 0, 0.02], [0, 5.75, 0], [0.02, 0, 5.83]], "born_charges_e": [{"site": "Zn", "mean": 2.09, "tensor": [[2.15, 0, 0.27], [0, 1.9, 0], [-0.4, 0, 2.23]]}, {"site": "In", "mean": 2.87, "tensor": [[2.88, 0, -0.39], [0, 2.74, 0], [0.53, 0, 2.99]]}, {"site": "Ga", "mean": 2.62, "tensor": [[2.43, 0, 0.25], [0, 3.06, 0], [-0.24, 0, 2.38]]}, {"site": "Se", "mean": -1.74, "tensor": [[-1.37, -0.67, 0.02], [-0.57, -1.73, 0.02], [0.09, 0.03, -2.11]]}, {"site": "S", "mean": -2.06, "tensor": [[-2.36, -0.03, -0.09], [-0.05, -2.13, -0.71], [-0.03, -0.56, -1.69]]}]}, "structure": {"cell": {"a": 7.875, "b": 10.731, "c": 5.643, "beta": 134.23}, "sites": [["Zn", "2a", 0, 0, 0], ["In", "2a", 0, 0.5042, 0], ["Ga", "2b", 0, 0.7602, 0.5], ["Se", "4c", 0.2279, 0.1433, 0.4767], ["S", "4c", 0.2326, 0.8715, 0.9844]], "relaxed_in": "r²SCAN", "starting_structure": "a calculated one from the Open Quantum Materials Database"}, "ground_state": {"method": "r²SCAN", "program": "dft", "energy_above_hull_meV_per_atom": 18, "magnetic_order": "none"}, "notes_on_the_results": {"notes": ["Those differ slightly, which adds to the error of any difference between the runs, and can by itself fail a check.", "The field's k-mesh was a little too coarse. So HSE06's response is corrected by two thirds of the change that r²SCAN shows from that mesh to a converged one, since HSE06's electronic permittivity changed by about that share in our tests. Uncorrected, the mean electronic permittivity is 5.60."]}, "run_times": {"this_property": ["HSE06 single point (7 atoms, 36 k-points): 14 s on 16 vCPUs (Intel Xeon).", "HSE06 DFPT permittivity and Born charges with their ground state (7 atoms, 36 k-points): 11 min on 16 vCPUs (Intel Xeon).", "r²SCAN DFPT permittivity and Born charges with their ground state (7 atoms, 36 k-points): 99 s on 4 vCPUs (Intel Xeon).", "r²SCAN DFPT permittivity and Born charges with their ground state (7 atoms, 96 k-points, further k-points of its own for the field's response): 32 s on 16 vCPUs (AMD EPYC).", "Together these used 3.4 vCPU-hours."]}}